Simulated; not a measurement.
{"formula": "Ti5AuIn2", "space_group": "I4/mmm", "property": "a calculation that gave no result", "of": {"calculation": "the spins' linear response", "settings": {"transition": "Néel", "functional": "r2SCAN"}}, "method": {"name": "the spins' linear response, for the crystal as relaxed in r²SCAN", "program": "dft"}, "notes": ["The remaining notes are on the crystal's structure and ground state.", "r²SCAN can give a metal moments that are too large, or that the real one lacks, and can choose the wrong order."], "structure": {"cell": {"a": 4.11, "c": 17.17}, "sites": [["Ti", "2a", 0, 0, 0], ["Ti", "8g", 0, 0.5, 0.1191], ["Au", "2b", 0, 0, 0.5], ["In", "4e", 0, 0, 0.2506]], "relaxed_in": "r²SCAN", "starting_structure": "a calculated one from the Alexandria database"}, "ground_state": {"method": "r²SCAN", "program": "dft", "energy_above_hull_meV_per_atom": 72, "magnetic_order": "antiferromagnetic"}, "notes_on_the_results": {"notes": ["The calculation in r²SCAN gave no ordering temperature. In this calculation the order doesn't hold, since some of its spins turn over or die, so there are no values."]}, "run_times": {"this_calculation": ["r²SCAN single point (16 atoms, 50 k-points, spin-polarised, light settings): 34 s on 4 vCPUs (Intel Xeon)."]}}